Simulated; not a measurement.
{"formula": "Ti2Nb4Mo3", "space_group": "P-3m1", "property": "orbital make-up of the electronic states", "method": {"name": "r²SCAN, with Löwdin's projections of the states", "program": "our DFT code", "known_error": "In our tests on 61 crystals, our DFT code and VASP agreed within 0.05 eV on a centre and 1 point on a share nine times in ten, but another choice of orbitals often changes a share by 10 to 60% of itself, and typically moves a centre by 0.1 eV, or by 0.3 for an early metal's d and 0.7 for a metal's p."}, "notes": ["Our DFT code projects the states on free atoms' orbitals, made orthogonal by Löwdin's method, and our own script averages over energy, so counts and shares are approximate.", "A shell's centre is the mean energy of the middle 80% of its filled states, over all its element's atoms, and its marks are the means around their 10% and 90% points. Its count includes its share of the bonds, so a formally empty shell has one too.", "Energies are from the Fermi level, and states are counted down to −17 eV. A shell may have gaps between its marks, so its centre is a mean and needn't be a level. Weight in a distant band can pull a mark far out, and the centre too.", "Densities of states are of both spins, and are converged to about 5%, except beside narrow peaks and in dips. Those at the Fermi level are averaged over about 0.1 eV, so beside a steep edge they take in its tail.", "The rest of the states lies in shells that aren't named, such as most elements' outer s, or in no orbital, as between the atoms. Most metals' empty p shells aren't projected on, so their neighbours' counts and shares take in part of that weight."], "values": {"filled_shells": {"Ti 3d": {"electrons_per_atom": 2.8, "centre_eV": -1.38, "lower_mark_eV": -3.2, "upper_mark_eV": -0.2}, "Nb 4d": {"electrons_per_atom": 4.3, "centre_eV": -1.87, "lower_mark_eV": -3.5, "upper_mark_eV": -0.4}, "Mo 4d": {"electrons_per_atom": 5.3, "centre_eV": -2.04, "lower_mark_eV": -3.5, "upper_mark_eV": -0.6}}, "states_at_the_fermi_level_per_eV_per_atom": 1.21, "mean_states_per_eV_per_atom_in_ranges_from_the_fermi_level": {"−1.5 to 0 eV": 1.22, "−0.3 to 0 eV": 1.24, "0 to 0.3 eV": 1.14, "0 to 1.5 eV": 0.67}, "shares_at_the_fermi_level_percent": {"Nb 4d": 38, "Ti 3d": 31, "Mo 4d": 17, "the rest": 14}, "states_at_the_fermi_level_per_eV_per_atom_of_its_element": {"Ti 3d": 1.68, "Nb 4d": 1.03, "Mo 4d": 0.63}}, "structure": {"cell": {"a": 4.594, "c": 8.262}, "sites": [["Ti", "2d", "1/3", "2/3", 0.234], ["Nb", "2c", 0, 0, 0.334], ["Nb", "2d", "1/3", "2/3", 0.8911], ["Mo", "1a", 0, 0, 0], ["Mo", "2d", "1/3", "2/3", 0.5592]], "relaxed_in": "r²SCAN", "starting_structure": "a calculated one from the Alexandria database"}, "ground_state": {"method": "r²SCAN", "program": "our DFT code", "energy_above_hull_meV_per_atom": 54, "magnetic_order": "none"}, "notes_on_the_results": {"notes": ["Within 1.5 eV of the Fermi level the density of states, per eV and atom and averaged over about 0.1 eV, is highest (1.53) at −0.65 eV. It stays above half of that from −2.23 to +0.42 eV, which reaches beyond those 1.5 eV. Within 1.5 eV of the Fermi level it is lowest (0.39) at +1.10 eV."]}, "run_times": {"this_property": ["Our DFT code, r²SCAN single point with density of states (9 atoms, 405 k-points, 2,312-point k-mesh for the density of states): 20 s on 16 vCPUs (AMD EPYC)."]}}